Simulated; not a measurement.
{"formula": "BaInAlF6", "space_group": "P3m1", "property": "band gap", "method": {"name": "HSE06, without phonons or spin–orbit coupling, but for the values that name the coupling", "program": "dft", "known_error": "In our tests on ten ionic halides to which it gave 4 to 6 eV, HSE06 was 1.1 to 2.6 eV narrower than the measured band gap."}, "structure": {"cell": {"a": 5.639, "c": 4.739}, "sites": [["Ba", "1a", 0, 0, 0], ["In", "1b", "1/3", "2/3", 0.4555], ["Al", "1c", "2/3", "1/3", 0.6624], ["F", "3d", 0.514, 0.486, 0.8815], ["F", "3d", 0.8236, 0.1764, 0.4579]], "relaxed_in": "r²SCAN", "starting_structure": "a calculated one from the Alexandria database"}, "values": {"band_gap_eV": 5.1, "gap_type": "indirect", "valence_top_at": "H", "conduction_bottom_at": "A", "least_direct_gap_eV": 5.42, "least_direct_gap_at": "M", "band_gap_with_spin_orbit_eV": 5.08}, "ground_state": {"method": "r²SCAN", "program": "dft", "energy_above_hull_meV_per_atom": 50, "band_gap_eV": 4.47, "magnetic_order": "none"}, "notes_on_the_results": {"notes": ["The gap with spin–orbit coupling is HSE06's, less the 0.02 eV that the coupling takes from the gap in r²SCAN on this structure."]}, "run_times": {"this_property": ["HSE06 single point with band energies (9 atoms, 48 k-points, bands at 1 k-point): 14 s on 16 vCPUs (AMD EPYC).", "r²SCAN+SOC single point with band energies (9 atoms, 80 k-points, with a search for the band edges over many further k-points): 18 s on 16 vCPUs (AMD EPYC).", "Together these used 8.5 vCPU-minutes.", "Of these, the runs added for a study of the band edges with spin–orbit coupling (methods run: r²SCAN+SOC) used 4.8 vCPU-minutes.", "A calculation may also rest on runs that weren't added for it."]}}